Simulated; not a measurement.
{"formula": "K3ErCl6", "space_group": "P2_1/c", "property": "electric field gradients and quadrupole couplings", "method": {"name": "r²SCAN+rVV10", "program": "our DFT code", "known_error": "In our tests on 74 crystals, 83 quadrupole couplings of various elements lay typically 10% from the measured ones, and within 25% four times in five, though small ones can be far off."}, "notes": ["The gradients are for atoms at rest. Vzz is the tensor's principal value of largest size. A coupling is the size of eQVzz/h, for the isotope's tabulated quadrupole moment Q (Stone, IAEA, INDC(NDS)-0833, 2021). A site's number counts its element's sites in the structure's order.", "Any hyperfine field from the 4f moments of Er is left out.", "The remaining notes are on the crystal's structure and ground state.", "Er is calculated as trivalent, with its 4f electrons held in the core, so their moment and levels are left out. Its PAW file is pslibrary's, regenerated with an added f projector that was set by agreement with VASP.", "The gap in r²SCAN+rVV10 is usually too narrow, but the 4f levels that are left out, above all Pr's and Tb's, can really lie inside a wide gap, and make the real one narrower still."], "caution": "Some of these results are doubtful; see the notes after them.", "structure": {"cell": {"a": 12.921, "b": 7.667, "c": 12.316, "beta": 110.34}, "sites": [["K", "4e", 0.1099, 0.0454, 0.3745], ["K", "4e", 0.3146, 0.0524, 0.7668], ["K", "4e", 0.321, 0.5814, 0.6083], ["Er", "2a", 0, 0, 0], ["Er", "2d", 0.5, 0, 0.5], ["Cl", "4e", 0.1024, 0.0274, 0.8541], ["Cl", "4e", 0.1065, 0.7049, 0.0777], ["Cl", "4e", 0.1552, 0.1706, 0.1518], ["Cl", "4e", 0.3324, 0.6988, 0.8889], ["Cl", "4e", 0.3549, 0.2325, 0.5018], ["Cl", "4e", 0.4998, 0.6334, 0.1959]], "relaxed_in": "r²SCAN+rVV10", "starting_structure": "a measured one from the Crystallography Open Database"}, "values": {"sites": {"K1": {"Vzz_1e21_V_per_m2": 0.97, "asymmetry": 0.8, "isotope": "39K", "quadrupole_coupling_size_MHz": 1.41, "highest_NQR_line_MHz": 0.777}, "K2": {"Vzz_1e21_V_per_m2": 1.45, "asymmetry": 0.94, "isotope": "39K", "quadrupole_coupling_size_MHz": 2.11, "highest_NQR_line_MHz": 1.2}, "K3": {"Vzz_1e21_V_per_m2": -0.87, "asymmetry": 0.97, "isotope": "39K", "quadrupole_coupling_size_MHz": 1.27, "highest_NQR_line_MHz": 0.728}, "Er1": {"Vzz_1e21_V_per_m2": null}, "Er2": {"Vzz_1e21_V_per_m2": null}, "Cl1": {"Vzz_1e21_V_per_m2": 2.63, "asymmetry": 0.45, "Vzz_axis": "towards a neighbouring Er", "isotope": "35Cl", "quadrupole_coupling_size_MHz": 5.19, "highest_NQR_line_MHz": 2.68}, "Cl2": {"Vzz_1e21_V_per_m2": 4.11, "asymmetry": 0.43, "Vzz_axis": "towards a neighbouring Er", "isotope": "35Cl", "quadrupole_coupling_size_MHz": 8.11, "highest_NQR_line_MHz": 4.18}, "Cl3": {"Vzz_1e21_V_per_m2": 2.99, "asymmetry": 0.43, "Vzz_axis": "towards a neighbouring Er", "isotope": "35Cl", "quadrupole_coupling_size_MHz": 5.9, "highest_NQR_line_MHz": 3.04}, "Cl4": {"Vzz_1e21_V_per_m2": 2.4, "asymmetry": 0.42, "Vzz_axis": "towards a neighbouring Er", "isotope": "35Cl", "quadrupole_coupling_size_MHz": 4.74, "highest_NQR_line_MHz": 2.44}, "Cl5": {"Vzz_1e21_V_per_m2": 2.44, "asymmetry": 0.88, "Vzz_axis": "towards a neighbouring Er", "isotope": "35Cl", "quadrupole_coupling_size_MHz": 4.82, "highest_NQR_line_MHz": 2.7}, "Cl6": {"Vzz_1e21_V_per_m2": 2.1, "asymmetry": 0.15, "Vzz_axis": "towards a neighbouring Er", "isotope": "35Cl", "quadrupole_coupling_size_MHz": 4.15, "highest_NQR_line_MHz": 2.08}}}, "ground_state": {"method": "r²SCAN+rVV10", "program": "our DFT code", "energy_above_hull_meV_per_atom": 3, "magnetic_order_without_4f_moments": "none"}, "notes_on_the_results": {"notes": ["In 10²¹ V/m², Vzz comes out as +7.53 (asymmetry 0.15) at Er1 and −4.63 (asymmetry 0.48) at Er2. That isn't given as a value, since the 4f electrons are frozen as a round shell, which leaves out their own gradient.", "By Löwdin's projections, Cl1's p orbital along the axis of Vzz holds 1.82 electrons, and the two across it 1.89 each on average; Cl2's p orbital along the axis of Vzz holds 1.83 electrons, and the two across it 1.91 each on average; Cl3's p orbital along the axis of Vzz holds 1.82 electrons, and the two across it 1.90 each on average. These counts move charge from anions to cations, so they compare only between sites with like neighbours, and to about 0.03 electron. In our tests an imbalance of under 0.2 electron followed the gradient poorly.", "Where the asymmetry is near 1, Vzz's sign and axis say little."]}, "run_times": {"this_property": ["Our DFT code, r²SCAN+rVV10 single point with electric field gradients (40 atoms, 36 k-points): 35 s on 16 vCPUs (AMD EPYC).", "Our DFT code, r²SCAN+rVV10 single point (40 atoms, 36 k-points): 48 s on 16 vCPUs (AMD EPYC).", "Together these used 22 vCPU-minutes."]}}